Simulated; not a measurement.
{"formula": "NbRu3", "space_group": "Pm-3m", "property": "electric field gradients and quadrupole couplings", "method": {"name": "r²SCAN", "program": "dft", "known_error": "In our tests on 74 crystals, 83 quadrupole couplings of various elements lay typically 10% from the measured ones, and within 25% four times in five, though small ones can be far off."}, "notes": ["The gradients are for atoms at rest. Vzz is the tensor's principal value of largest size. A coupling is the size of eQVzz/h, for the isotope's tabulated quadrupole moment Q (Stone, IAEA, INDC(NDS)-0833, 2021)."], "values": {"sites": {"Nb": {"Vzz_1e21_V_per_m2": 0.0}, "Ru": {"Vzz_1e21_V_per_m2": -0.88, "asymmetry": 0.0, "Vzz_axis": "along ⟨100⟩", "isotope": "101Ru", "quadrupole_coupling_size_MHz": 9.81, "highest_NQR_line_MHz": 2.94}}}, "structure": {"cell": {"a": 3.872}, "sites": [["Nb", "1a", 0, 0, 0], ["Ru", "3c", 0, 0.5, 0.5]], "relaxed_in": "r²SCAN", "starting_structure": "a calculated one from the Materials Project"}, "ground_state": {"method": "r²SCAN", "program": "dft", "energy_above_hull_meV_per_atom": 25, "magnetic_order": "none"}, "notes_on_the_results": {"notes": ["By Löwdin's projections, Ru's d orbitals hold 7.25 electrons, and dxy + dx²−y² − (dxz + dyz)/2 − dz² is +0.12, with z along the axis of Vzz. These counts move charge from anions to cations, so they compare only between sites with like neighbours, and to about 0.03 electron. A positive imbalance makes Vzz more positive, but uneven p orbitals, which aren't counted, often outweigh it."]}, "run_times": {"this_property": ["r²SCAN single point with electric field gradients, 2 runs (4 atoms): 12 s (6,912 k-points) and 23 s (19,652 k-points) on 4 vCPUs.", "r²SCAN single point (4 atoms, 3,456 k-points): 10 s on 4 vCPUs (AMD EPYC).", "Together these used 3.0 vCPU-minutes."]}}